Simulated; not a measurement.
{"formula": "Li3Mn2NpSe6", "space_group": "C2/m", "property": "relaxed structure and formation energy", "method": {"name": "r²SCAN", "program": "dft", "known_error": "On compounds of Pa to Cm in our tests, with or without rVV10, it missed over 50 measured formation enthalpies by 0.07 to 0.08 eV per atom and 147 volumes by 2.2% on average."}, "notes": ["A learned potential took the relaxation's first steps, and DFT finished it. No distortion of lower symmetry was looked for, except any that an order of spins or orbitals brings, so the crystal may be unstable against one.", "The values with spin–orbit coupling rest on a further run, with no atom moved and the spins started along c. All the others leave it out. With Pa to Cm we haven't tested the coupling's effect on the formation energy against measurement, and it can differ much between functionals and between programs.", "The hull is built from a list of measured and predicted phases of these elements, in the same method. Most of those were relaxed by a learned potential and then loosely by DFT, which in a few left the potential's cell as it was.", "In our tests the cohesive energies of 22 transition metals missed by 0.4 eV per atom on average, and a compound carries its elements' errors in proportion.", "In our tests the cohesive energies of Th to Cm missed by up to 1 eV per atom.", "The states at the Fermi level are averaged over about 0.1 eV.", "A label such as Li1 counts that element's sites, in the structure's order.", "Our list of phases has no other structure of this formula, so none was compared.", "A partly filled 5f shell has several states in r²SCAN, and a calculation can end in one that is up to 0.1 eV per atom above the lowest, with another gap and another ranking of the magnetic orders.", "The moments on neptunium are the spins alone, without the orbital moment, which opposes the spin and is usually as large or larger. The real moments on neptunium, and their order, may be quite different, or they may vanish.", "Neptunium has no stable isotope, so this crystal is radioactive.", "Without a U, r²SCAN can turn an insulating sulfide or selenide with moments into a metal, as r²SCAN did GaV₄S₈ in our tests, though most such metals had no gap in HSE06 either.", "r²SCAN can give a metal moments that are too large, or that the real one lacks, and can choose the wrong order."], "caution": "Some of these results are doubtful; see the notes after them.", "values": {"formation_energy_eV_per_atom": -1.275, "energy_above_hull_meV_per_atom": 3, "cohesive_energy_eV_per_atom": 3.83, "band_gap_eV": 0.0, "states_at_fermi_level_per_eV_per_atom": 0.41, "unenhanced_sommerfeld_coefficient_mJ_per_K2_per_mol_of_atoms": 0.98, "density_g_per_cm3": 5.6, "volume_Å3_per_atom": 20.81, "magnetic_order": "ferromagnetic", "kind_of_order_is_decided_in_this_method": true, "net_moment_μB_per_formula_unit": 12.0, "formation_energy_with_spin_orbit_eV_per_atom": -1.27, "band_gap_with_spin_orbit_eV": 0.0, "states_at_fermi_level_with_spin_orbit_per_eV_per_atom": 0.43, "dimensions_of_bonding": 3, "is_polar": false, "nearest_neighbours_Å": {"Mn–Se": 2.67, "Li–Se": 2.69, "Np–Se": 2.81}, "neighbours": {"Li1": "6 Se (2 at 2.69 and 4 at 2.82 Å) [LiSe₆ octahedron, angles 86 to 94°]", "Li2": "6 Se (2 at 2.70, 2 at 2.81 and 2 at 2.83 Å) [LiSe₆ octahedron, angles 86 to 94°]", "Mn": "6 Se (2 at 2.67, 2 at 2.68 and 2 at 2.69 Å) [MnSe₆ octahedron]", "Np": "6 Se at 2.81 Å [NpSe₆ octahedron]", "Se1": "2 Mn at 2.69 Å, 3 Li (1 at 2.69 and 2 at 2.81 Å) and 1 Np at 2.81 Å", "Se2": "2 Mn at 2.67 and 2.68 Å, 3 Li (1 at 2.70, 1 at 2.82 and 1 at 2.83 Å) and 1 Np at 2.81 Å"}, "shortest_distances_of_other_pairs_Å": {"Li–Li": 3.85, "Mn–Mn": 3.86, "Mn–Np": 3.86, "Li–Np": 3.91, "Li–Mn": 3.92}, "lowest_mixture_of_other_formulas": [{"formula": "Li2Se", "space_group": "Fm-3m", "share_of_atoms": 0.375, "formation_energy_eV_per_atom": -1.429, "structure_is_from": "the Materials Project"}, {"formula": "MnSe", "space_group": "F-43m", "share_of_atoms": 0.25, "formation_energy_eV_per_atom": -0.94, "structure_is_from": "the Materials Project"}, {"formula": "NpSe2", "space_group": "Pbcm", "share_of_atoms": 0.25, "formation_energy_eV_per_atom": -1.69, "structure_is_by_analogy": true}, {"formula": "MnSe2", "space_group": "P-3m1", "share_of_atoms": 0.125, "formation_energy_eV_per_atom": -0.675, "structure_is_by_analogy": true}], "energy_above_that_mixture_meV_per_atom": 3}, "structure": {"cell": {"a": 6.678, "b": 11.601, "c": 6.818, "beta": 109}, "sites": [["Li", "2a", 0, 0, 0], ["Li", "4g", 0, 0.3342, 0], ["Mn", "4h", 0, 0.1667, 0.5], ["Np", "2d", 0, 0.5, 0.5], ["Se", "4i", 0.2328, 0, 0.7436], ["Se", "8j", 0.2434, 0.1745, 0.2583]], "relaxed_in": "r²SCAN", "before_relaxation": {"source": "a calculated one from the Alexandria database", "space_group": "C2/m", "cell": {"a": 6.678, "b": 11.545, "c": 6.8, "beta": 109.07}, "sites": [["Li", "2a", 0, 0, 0], ["Li", "4g", 0, 0.3375, 0], ["Mn", "4h", 0, 0.1677, 0.5], ["Np", "2d", 0, 0.5, 0.5], ["Se", "4i", 0.2315, 0, 0.7415], ["Se", "8j", 0.2454, 0.1744, 0.2574]]}}, "notes_on_the_results": {"notes": ["Through its 6 Se, each Li shares edges with 6 Li, 4 Mn and 2 Np, and corners with 4 Mn and 2 Np. Through its 6 Se, Mn shares edges with 6 Li, 3 Mn and 3 Np, and corners with 6 Li. Through its 6 Se, Np shares edges with 6 Li and 6 Mn, and corners with 6 Li.", "The formation energy is relative to bcc Li, antiferromagnetic δ-Mn (lower in r²SCAN than its usual form), α-Np and trigonal Se.", "The MnSe in the mixture lies 40 meV per atom below its usual form, which is in space group Fm-3m (COD 1541251).", "The MnSe₂ in the mixture lies 46 meV per atom below a measured form, which is in space group Pa-3 (COD 1010097).", "Its Fermi level lies about 0.3 eV below a gap of about 0.5 eV, with 1 hole between them for every 12 atoms. r²SCAN puts the filled 5f levels of neptunium too high and the empty ones too low, which can close a gap, and then makes its magnetic order unreliable."]}, "run_times": {"relaxation_and_ground_state": ["The learned potential PET-OMat, first guess at the structure, which DFT may not use (12 atoms): 12 s on 4 vCPUs (AMD EPYC).", "r²SCAN single point (12 atoms, 36 k-points, spin-polarised): 94 s on 4 vCPUs (Intel Xeon).", "r²SCAN single point, 21 runs (spin-polarised): from 29 s (12 atoms, 135 k-points, light settings) to 9.8 min (24 atoms, 192 k-points) on 16 vCPUs, summing to 49 min.", "r²SCAN single point, 2 runs (24 atoms, 192 k-points, spin-polarised): 11 to 27 min each on 32 vCPUs.", "r²SCAN relaxation, 2 runs (spin-polarised): 4.2 min (12 atoms, 180 k-points, 8 steps) and 23 min (24 atoms, 90 k-points, 11 steps) on 16 vCPUs (Intel Xeon).", "r²SCAN relaxation (24 atoms, 90 k-points, spin-polarised, 11 steps): 78 min on 32 vCPUs (Intel Xeon).", "r²SCAN single point with band energies, 2 runs (12 atoms, 420 k-points, spin-polarised): 68 s (bands at 32 k-points) and 2.9 min (bands at 269 k-points) on 16 vCPUs.", "r²SCAN single point with density of states (12 atoms, 80 k-points, 640-point k-mesh for the density of states, spin-polarised): 56 s on 16 vCPUs (Intel Xeon).", "r²SCAN+SOC single point with density of states (12 atoms, 80 k-points, 640-point k-mesh for the density of states): 4.4 min on 16 vCPUs (AMD EPYC).", "Together these used 85 vCPU-hours."]}}